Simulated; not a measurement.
{"formula": "Th2S3", "space_group": "Pnma", "property": "relaxed structure and ground state", "method": {"name": "r²SCAN+rVV10", "program": "dft", "spin_orbit_shift_from": {"band gap": "r²SCAN+rVV10+SOC", "formation energy": "r²SCAN+rVV10+SOC"}, "in_general": "The crystal is relaxed with density functional theory in a plane-wave PAW code, using r²SCAN+rVV10, with spin. That is r²SCAN, a meta-GGA functional, with the nonlocal rVV10 term for dispersion forces. DFT starts from a learned potential's guess (PET-MAD or PET-OMat) where that lies near the starting structure, and from the starting structure too where the guess goes far. A few collinear magnetic orders are tried wherever a moment survives, and the relaxation keeps the starting symmetry unless such an order lowers it. All this is at 0 K, for perfectly ordered crystals, without zero-point energy, spin–orbit coupling or a Hubbard U.", "caveats": ["The ground state's runs didn't search the filling of the open d or f shell, so a state of lower energy, perhaps with a gap, may have been missed."]}, "notes": ["Thorium has no stable isotope, so this crystal is radioactive."], "structure": {"cell": {"a": 10.855, "b": 3.923, "c": 10.899}, "sites": [["Th", "4c", 0.0182, 0.25, 0.184], ["Th", "4c", 0.196, 0.25, 0.514], ["S", "4c", 0.1243, 0.25, 0.9441], ["S", "4c", 0.2803, 0.25, 0.2038], ["S", "4c", 0.4474, 0.25, 0.8768]], "relaxed_in": "r²SCAN+rVV10", "starting_structure": "a calculated one from the Materials Project", "before_relaxation": {"space_group": "Pnma", "cell": {"a": 10.877, "b": 3.933, "c": 10.972}, "sites": [["Th", "4c", 0.0184, 0.25, 0.1841], ["Th", "4c", 0.1953, 0.25, 0.5145], ["S", "4c", 0.1241, 0.25, 0.9446], ["S", "4c", 0.2811, 0.25, 0.2023], ["S", "4c", 0.4469, 0.25, 0.8764]]}}, "values": {"volume_Å3_per_atom": 23.2, "density_g_per_cm3": 8.02, "formation_energy_eV_per_atom": -2.254, "cohesive_energy_eV_per_atom": 6.64, "band_gap_eV": 0.0, "formation_energy_with_spin_orbit_eV_per_atom": -2.248, "band_gap_with_spin_orbit_eV": 0.0, "magnetic_order": "ferromagnetic", "net_spin_moment_μB_per_formula_unit": 0.3, "largest_atomic_spin_moment_μB": 0.06}, "notes_on_the_results": {"notes": ["Relaxed Th₂S₃: space group Pnma, 20 atoms in the primitive cell, 23.20 Å³ per atom, 8.02 g/cm³", "Neighbours: Th1 has 7 S (1 at 2.85, 4 at 2.86 and 2 at 2.90 Å) and 2 Th at 3.92 Å. Th2 has 8 S (7 at 2.86 to 2.95 and 1 at 3.50 Å). S1 has 5 Th (3 at 2.86 and 2 at 2.87 Å). S2 has 5 Th (1 at 2.85, 3 at 2.86 and 1 at 3.50 Å). S3 has 5 Th (2 at 2.90, 2 at 2.92 and 1 at 2.95 Å).", "Formation energy: −2.254 eV per atom, from fcc Th (space group Fm-3m) and orthorhombic S₈ (space group Fddd).", "Cohesive energy: 6.64 eV per atom, from free atoms. The elements' own are Th 6.35, S 3.08. Th's measured enthalpy of sublimation is 6.2 eV (the OECD NEA's Chemical Thermodynamics). The method's error in an element's own can carry over to a compound's. The calculated values leave out spin–orbit coupling, which lowers the cohesive energy of this crystal by 0.02 eV per atom, to 6.62. That estimate combines the change in its formation energy with those in the elements' own cohesive energies.", "Magnetism: undecided, since the lowest states are too close to rank with confidence. One has no moments, and the results here are for another, which is ferromagnetic, with a net moment of 0.30 μB per formula unit (μ₀M = 0.030 T). The pairs that S bridges at over 140° are Th–S–Th at 5.61 to 5.68 Å (154 to 165°). The moments within atomic spheres, whose radii are about 0.4 of each atom's shortest bond and so grow with it, are Th1 0.06, Th2 0.04 μB. DFT often gives a metal weak moments that the real one lacks, so these may not be real.", "No state is clearly lower than this one, of those found from eight collinear starts. On the structure relaxed from parallel spins, rougher runs with fewer k-points give the states these energies in meV per Th: parallel, 0; no moments, +3.4. With the full k-points, and relaxed only where that promised a gain, the best other state lies 2.4 meV per Th higher. One rougher run, whose opposed spins are slight within the atomic spheres, ended 3.2 meV per Th above parallel spins, and isn't counted among the other states.", "Band gap (r²SCAN+rVV10): none, so it is a metal. The density of states at the Fermi level, averaged over about 0.1 eV, is 0.43 per eV per atom. Its spin polarisation is 22%, in favour of the minority spin.", "In r²SCAN+rVV10 it is a metal with spin–orbit coupling and without it. The coupling hardly changes the density of states at the Fermi level.", "Spin moments in μB with the coupling (and without it, on the same k-mesh), started from the ground state's own along c: net 0.29 (0.30) per formula unit. Orbital moments aren't counted.", "In r²SCAN+rVV10 the coupling raises the formation energy by 0.006 eV per atom, to −2.248."]}, "run_times": {"this_calculation": ["r²SCAN+rVV10 single point (20 atoms, 24 k-points, spin-polarised): 66 s on 4 vCPUs (Intel Xeon).", "r²SCAN+rVV10 single point, 10 runs (20 atoms): from 13 s to 1.8 min (both of those: 84 k-points, spin-polarised, light settings) on 16 vCPUs, summing to 7.0 min.", "r²SCAN+rVV10 relaxation, 2 runs (20 atoms, 90 k-points, 6 steps): 20 s and 50 s (spin-polarised) on 16 vCPUs (AMD EPYC).", "r²SCAN+rVV10 single point, 2 runs (20 atoms, 84 k-points, spin-polarised, light settings): 48 to 66 s each on 16 vCPUs.", "r²SCAN+rVV10 single point with band energies (20 atoms, 216 k-points, bands at 120 k-points, spin-polarised): 80 s on 16 vCPUs (AMD EPYC).", "r²SCAN+rVV10 single point with density of states (20 atoms, 48 k-points, 384-point k-mesh for the density of states, spin-polarised): 44 s on 16 vCPUs (AMD EPYC).", "r²SCAN+rVV10+SOC single point with density of states (20 atoms, 48 k-points, 384-point k-mesh for the density of states): 6.8 min on 16 vCPUs (AMD EPYC).", "Together these used 5.1 vCPU-hours."]}}